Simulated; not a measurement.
{"formula": "SrNb(PO4)2", "space_group": "C2/m", "property": "refractive index and optical absorption", "method": {"name": "r²SCAN by independent particles, moved to HSE06's gap, without excitons, local fields, phonons or spin–orbit coupling", "program": "dft", "known_error": "We have no test on magnets, and in our tests on 54 other crystals with direct gaps over 1.2 eV, it missed the refractive index measured below the gap by 3% on average."}, "notes": ["The onsets share the error of HSE06's gap. In our one test on a magnet of a 4d or 5d metal HSE06's gap was about 2 eV wider than the measured one, and in 44 magnetic insulators of 3d metals it missed by 0.7 eV on average.", "The remaining notes are on the crystal's structure and ground state.", "r²SCAN can choose the wrong magnetic order, or give one to a crystal that really has none."], "caution": "Some of these results are doubtful; see the notes after them.", "values": {"refractive_index_at_long_wavelengths": 1.74, "electronic_permittivity": 3.02, "refractive_index_at_589_nm": 1.77, "refractive_index_at_589_nm_by_polarisation": {"at 24° from c": 1.74, "nearly perpendicular to the ac plane": 1.77, "at 28° from a": 1.81}, "birefringence_at_long_wavelengths": 0.061, "birefringence_at_589_nm": 0.076, "abbe_number": null, "onset_of_direct_absorption_at_1_per_μm_eV": 2.44, "onset_above_band_gap_eV": 0.11, "onset_of_direct_absorption_at_10_per_μm_eV": 3.52, "direct_absorption_at_589_nm_per_μm": 0, "efficiency_of_an_ideal_solar_cell_0.5_μm_thick_by_direct_absorption_percent": 4.9}, "structure": {"cell": {"a": 8.215, "b": 5.306, "c": 7.538, "beta": 93.9}, "sites": [["Sr", "2a", 0, 0, 0], ["Nb", "2c", 0, 0, 0.5], ["P", "4i", 0.3657, 0, 0.7268], ["O", "4i", 0.2335, 0, 0.5691], ["O", "4i", 0.2978, 0, 0.9069], ["O", "8j", 0.0307, 0.2596, 0.2953]], "relaxed_in": "r²SCAN", "starting_structure": "a calculated one from the Alexandria database"}, "ground_state": {"method": "r²SCAN", "program": "dft", "energy_above_hull_meV_per_atom": 33, "magnetic_order": "antiferromagnetic", "kind_of_order_is_decided_in_this_method": false}, "notes_on_the_results": {"notes": ["Every transition is moved up by 1.37 eV, which makes the least direct gap 2.41 eV, as in HSE06. The band gap in HSE06 is 2.32 eV, and without phonons nothing is absorbed between the two.", "The transition across r²SCAN's least direct gap is forbidden or nearly so: its Kane energy 2|p|²/m is under 0.01 eV. No transition at that point up to 3.0 eV higher has a mean Kane energy of 1 eV.", "Some polarisation reaches 1 per μm at 2.42 eV, but from 3.66 to 5.30 eV none does, and only at 5.53 eV do they all. The first polarisation lies at 42° from a and the last at 28° from a, 47° apart. In between, the strongest absorption falls back to 0.00 per μm, at 3.36 eV.", "Up to 9 eV, the mean ε₂, smoothed by 0.1 eV, has peaks of 0.14 at 3.0 eV, 0.77 at 3.6 eV, 2.7 at 6.4 eV and 1.6 at 8.6 eV.", "The mean index doesn't rise from 656 nm to 486, where it is 1.76 and 1.76, so it has no Abbe number.", "Sunlight (AM1.5G) offers 8.6 mA/cm² above the band gap of 2.32 eV, of which a film 500 nm thick on a mirror, with no reflection at its front, absorbs 2.7 by direct transitions. With only the radiative loss of a perfect absorber with that gap, a film's efficiency would be 4.9%. That is as uncertain as the absorption near the edge.", "The shift exceeds the gap that it corrects, so the strength of the absorption near the edge is uncertain. Where that absorption is strong, the index is uncertain too, even at long wavelengths. In a magnet one shift for all transitions is crude, and those within an ion's own shell, which colour many such crystals, are missing.", "A weaker band lies below the main absorption, and the onset at 1 per μm may be either's.", "The remaining notes are on the crystal's structure and ground state.", "The crystal's relaxation began in space group P-3m1 with 12 atoms in the primitive cell, and didn't keep that symmetry.", "The magnetic order is undecided, since the states that were compared may fill their orbitals differently.", "Against the structure on which the magnetic orders were first compared, the lowest one's relaxation strains the crystal by up to 10.0% and shifts atoms by up to 0.96 Å.", "Without a U, the gap in r²SCAN of a compound with moments on an open d shell can be several times too narrow."]}, "run_times": {"this_property": ["HSE06 single point with band energies (24 atoms, 32 k-points, bands at 1 k-point, spin-polarised): 63 s on 16 vCPUs (AMD EPYC).", "r²SCAN single point with independent-particle optics (24 atoms, 128 k-points, 172 bands, k·p interpolation between the k-points, spin-polarised): 1.8 min on 16 vCPUs (AMD EPYC).", "r²SCAN single point with independent-particle optics (24 atoms, 128 k-points, 1 k-point for the optics, 51 empty bands, spin-polarised): 45 s on 16 vCPUs (AMD EPYC).", "Together these used 57 vCPU-minutes."]}}